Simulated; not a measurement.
{"formula": "InS", "space_group": "R3m", "property": "point defect", "of": {"defect": "S vacancy", "site": ["S", "3a", 0, 0, 0.4959]}, "method": {"name": "DD-RSH-CAM supercell at one k-point, with the atoms held where r²SCAN+rVV10 left them after a search in PBEsol, and corrected for its size", "program": "VASP 6.6.1, with our DFT code for the band gap and the permittivities, and pydefect 0.10.1 for the correction", "known_error": "Seven anion vacancies' levels were 0.2 eV from measured ones on average."}, "notes": ["Charges from +2 to −2 were calculated, in a supercell of 48 atoms whose images lie 11.4 Å apart. There, at one mean-value k-point, away from Γ, VASP relaxed 16 defect structures with PBEsol, and then, with r²SCAN+rVV10, the best at each charge that the defect held. A relaxation stops, often at its first step in the second functional, once it is predicted to gain under 4 meV more in the first or 8 meV in the second, and that gain is counted. One that runs out of steps may have up to 50 meV left. The size correction (after Kumagai and Oba) uses a static permittivity of 6.7 to 9.8 by axis. Of two sites it is on the one that is lowest at a charge of 0, by 0.03 eV in PBEsol. Its other charges were started only there, and on another site its levels may differ.", "VASP then ran DD-RSH-CAM on four of the defect's structures and on the perfect cell, with the atoms held. Those are the states that were stable in r²SCAN or might become so, and the hybrid hasn't tested any other charge. The valence-band top is the perfect cell's highest level, moved by r²SCAN's step from its k-point to the true top, and the gap of 2.0 eV is DD-RSH-CAM's by our DFT code. DD-RSH-CAM's share of exact exchange falls from 100% at short range to 16% at long range, which is the inverse of the crystal's electronic permittivity, and is half way between at 0.4 Å.", "The remaining notes are on the crystal's structure and ground state.", "The gap in r²SCAN+rVV10 is typically 20 to 30% too narrow, by our tests."], "caution": "Some of these results are doubtful; see the notes after them.", "structure": {"cell": {"a": 3.869, "c": 24.354}, "sites": [["In", "3a", 0, 0, 0], ["In", "3a", 0, 0, 0.1146], ["S", "3a", 0, 0, 0.2853], ["S", "3a", 0, 0, 0.4959]], "relaxed_in": "r²SCAN+rVV10", "starting_structure": "a calculated one from the Open Quantum Materials Database"}, "values": {"stable_charges": null, "transition_levels": null}, "ground_state": {"method": "r²SCAN+rVV10", "program": "our DFT code", "energy_above_hull_meV_per_atom": 14, "magnetic_order": "none"}, "notes_on_the_results": {"notes": ["Its levels in DD-RSH-CAM aren't settled, since at a charge of +2 a carrier has a wide orbital, which in so small a cell gains up to 0.3 eV too much by exchange with itself.", "Counting from the valence-band top, the study from r²SCAN+rVV10's energies, in HSE06's gap of 1.7 eV, has (0/−1) at 1.48 eV. That puts (0/−1) 0.18 eV below HSE06's conduction-band bottom.", "These further numbers aren't settled. By DD-RSH-CAM's own states, at +2, 0, −1 and −2, (+2/0) lies 0.08 eV above the valence-band top, and (0/−1) lies 0.17 eV below the conduction-band bottom. The energy of so spread a hole depends on the cell. At its one k-point, the perfect crystal's highest filled level lies 0.11 eV below the valence-band top, and the hole gains up to 0.27 eV by exchange with itself.", "The remaining notes are on the crystal's structure and ground state.", "The crystal lies 14 meV per atom above another structure of this formula, a measured one (COD 1540925) in space group Pnnm."]}, "run_times": {"this_property": ["Our DFT code, r²SCAN DFPT permittivity and Born charges with their ground state (4 atoms, 256 k-points, 1,372-point k-mesh for the density and further k-points of its own for the field's response): 77 s on 4 vCPUs (AMD EPYC).", "Our DFT code, RPA@r²SCAN dielectric matrix at one q-point with its ground state (4 atoms, 4 k-points, 945 empty bands, 150 eV screening cutoff): 4 s on 16 vCPUs (AMD EPYC).", "Our DFT code, DD-RSH-CAM single point (4 atoms, 196 k-points): 28 s on 16 vCPUs (AMD EPYC).", "Our DFT code, DD-RSH-CAM's screened stand-in single point with band energies (4 atoms, 196 k-points, bands at 1 k-point): 36 s on 16 vCPUs (AMD EPYC).", "Our DFT code, r²SCAN single point, 2 runs (4 atoms): 6 s (100 k-points) and 9 s (432 k-points) on 4 vCPUs (AMD EPYC).", "Our DFT code, r²SCAN single point with band energies, 2 runs (4 atoms, 100 k-points): 6 s (bands at 3 k-points) and 9 s (bands at 82 k-points) on 4 vCPUs (AMD EPYC).", "Our DFT code, HSE06 single point with band energies (4 atoms, 196 k-points, bands at 1 k-point): 36 s on 16 vCPUs (AMD EPYC).", "Our DFT code, r²SCAN single point with band energies (4 atoms, 256 k-points, bands at 4 k-points): 6 s on 4 vCPUs (AMD EPYC).", "Our DFT code, r²SCAN DFPT Γ-point phonons, permittivity and Born charges with their ground state (4 atoms, 256 k-points, 1,372-point k-mesh for the density and further k-points of its own for the field's response): 35 s on 16 vCPUs (AMD EPYC).", "pydefect, finite-size charge corrections, 18 runs: 2 to 3 s each on 4 vCPUs, summing to 44 s.", "Its runs, timed or not, include those on the perfect crystal, and the semilocal search for the defect's structures."]}}